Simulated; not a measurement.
{"formula": "La2NiIrO6", "space_group": "P2_1/c", "property": "surface energy and work function", "of": {"face": "(0 1 0)", "termination": "half a plane of O, with half a plane of O at 0.54 Å and La at 1.41 Å beneath it as cut"}, "method": {"name": "r²SCAN on a slab", "program": "dft", "known_error": "In our r²SCAN tests on four faces of Fe and Ni, work functions were 0.25 to 1.0 eV too low, and Fe's mean surface energy matched measurement; other magnets' are untested."}, "notes": ["The slab was started in the crystal's magnetic order, and no other was tried at the face.", "The surface stress is rough: in our test on one face of a metal, it went from 0.8 to 1.9 N/m with the mesh and the thickness.", "The moments are sizes, for each element's outermost atoms, however deep those lie. Each is within a sphere whose radius is about 0.4 of its atom's shortest bond, so a change in that bond at the face changes the value by that alone.", "The cut isn't flat, but goes round some atoms.", "The cut breaks 18.6 La–O (2.41 to 2.72 Å) and 9.3 Ni–O (2.06 to 2.09 Å) bonds per nm², for the two new faces together.", "The slab's atoms weren't shaken in DFT, so any distortion that orders the orbitals at the face may have been missed. In our tests with a U on six faces whose ions have a choice of orbitals, shaking lowered two surface energies, by 12 and 23%.", "The slab is bare and stoichiometric. A learned potential (PET-OMat) chose its cut and starting positions, from which r²SCAN relaxed it. A reconstruction may have been missed, and no other thickness was tried.", "The values leave out spin–orbit coupling.", "The remaining notes are on the crystal's structure and ground state.", "The ground state's two gaps alone don't show whether spin–orbit coupling has inverted the bands.", "Without a U, r²SCAN can turn an insulating oxide or halide with moments into a metal.", "The magnetic orders were compared without spin–orbit coupling, which is strong on Ir, and can change which is lowest.", "r²SCAN can give a metal moments that are too large, or that the real one lacks, and can choose the wrong order."], "caution": "Some of these results are doubtful; see the notes after them.", "structure": {"cell": {"a": 5.501, "b": 5.776, "c": 9.611, "beta": 125.58}, "sites": [["La", "4e", 0.2366, 0.0516, 0.7505], ["Ni", "2a", 0, 0, 0], ["Ir", "2d", 0.5, 0, 0.5], ["O", "4e", 0.1654, 0.2033, 0.458], ["O", "4e", 0.2553, 0.7038, 0.4546], ["O", "4e", 0.337, 0.027, 0.2531]], "relaxed_in": "r²SCAN", "starting_structure": "a calculated one from the Materials Project", "slab": {"atoms": 40, "thickness_A": 11.6, "surface_cell": {"a": 5.5, "b": 7.82, "gamma": 89.3}}}, "values": {"surface_energy_J_per_m2": 1.44, "work_function_eV": null, "tensile_surface_stress_averaged_over_directions_N_per_m": -0.7, "outer_atoms_move_out_from_slab_middle_A": {"O": -0.23}, "moment_within_spheres_of_topmost_atoms_μB": {"Ni": 1.4, "Ir": 0.69}, "their_moment_within_spheres_in_the_crystal_μB": {"Ni": 1.62, "Ir": 0.5}}, "ground_state": {"method": "r²SCAN", "program": "dft", "energy_above_hull_meV_per_atom": 0, "magnetic_order": "ferromagnetic"}, "notes_on_the_results": {"notes": ["The crystal has next to no gap, but the slab has one of 0.33 eV, and its Fermi level is taken at the middle of that. So its levels are unreliable, and aren't given as values.", "In r²SCAN+U (U = 2.4 eV on Ni) the crystal has a gap of 0.13 eV. Here it's relaxed and cut without the U, which our slabs keep only for closed shells, or for magnets with a clear gap. The slab's d or f electrons may still have settled in other orbitals than the crystal's, which isn't checked directly.", "Another cut of this face gives 1.4 J/m²."]}, "run_times": {"this_property": ["The learned potential PET-OMat, first guess at the structure, which DFT may not use (20 atoms): 9 s on 4 vCPUs (AMD EPYC).", "The learned potential PET-OMat, screening and relaxations of candidate slabs, 3 runs (at most 96 atoms): from 3.1 min (1 face) to 7.5 min (14 faces) on 16 vCPUs (AMD EPYC), summing to 15 min.", "r²SCAN relaxation in a fixed cell, 5 runs (spin-polarised, cell with vacuum, 7 steps): from 2.8 min (40 atoms, 35 k-points) to 6.2 min (80 atoms, 20 k-points) on 16 vCPUs (AMD EPYC), summing to 23 min.", "r²SCAN single point, 8 runs (spin-polarised): from 83 s (20 atoms, 840 k-points) to 9.8 min (40 atoms, 70 k-points, cell with vacuum) on 16 vCPUs (AMD EPYC), summing to 38 min.", "r²SCAN single point with band energies, 5 runs (spin-polarised, cell with vacuum): from 3.9 min (40 atoms, 70 k-points, bands at 29 k-points) to 20 min (40 atoms, 100 k-points, bands at 38 k-points) on 16 vCPUs (AMD EPYC), summing to 45 min.", "Together these used 32 vCPU-hours.", "These runs were for 5 cuts of its faces together."]}}